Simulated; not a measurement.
{"formula": "Ti3CuGa2", "space_group": "Cmmm", "property": "electric field gradients and quadrupole couplings", "method": {"name": "r²SCAN", "program": "dft", "known_error": "In our tests on 74 crystals, none a known magnet or with a U, 83 quadrupole couplings lay typically 10% from the measured ones, but small ones can be far off, and in four salts with nearly degenerate d orbitals Fe's Mössbauer splittings were mostly 1.6 to 3 times too large."}, "notes": ["The gradients are for atoms at rest. Vzz is the tensor's principal value of largest size. A coupling is the size of eQVzz/h, for the isotope's tabulated quadrupole moment Q (Stone, IAEA, INDC(NDS)-0833, 2021). A site's number counts its element's sites in the structure's order.", "The gradients are those of the magnetic state, whose order, uneven filling of the orbitals or slight distortion can give a site a gradient or an asymmetry that the structure's symmetry forbids. Where it makes a site's atoms differ, the largest is given. An NQR line leaves out the hyperfine field of that order, which would split it.", "The remaining notes are on the crystal's structure and ground state.", "r²SCAN can give a metal moments that are too large, or that the real one lacks, and can choose the wrong order."], "caution": "Some of these results are doubtful; see the notes after them.", "structure": {"cell": {"a": 3.942, "b": 11.889, "c": 3.891}, "sites": [["Ti", "2a", 0, 0, 0], ["Ti", "4i", 0, 0.3344, 0], ["Cu", "2c", 0.5, 0, 0.5], ["Ga", "4j", 0, 0.1612, 0.5]], "relaxed_in": "r²SCAN", "starting_structure": "a calculated one from the Alexandria database"}, "values": {"sites": {"Ti1": {"Vzz_1e21_V_per_m2": -2.36, "asymmetry": 0.38, "isotope": "49Ti", "quadrupole_coupling_size_MHz": 14.1, "highest_NQR_line_MHz": 2.97}, "Ti2": {"Vzz_1e21_V_per_m2": -1.3, "asymmetry": 0.92, "isotope": "49Ti", "quadrupole_coupling_size_MHz": 7.74, "highest_NQR_line_MHz": 1.51}, "Cu": {"Vzz_1e21_V_per_m2": -4.46, "asymmetry": 0.07, "Vzz_axis": "along c", "isotope": "63Cu", "quadrupole_coupling_size_MHz": 23.7, "highest_NQR_line_MHz": 11.9}, "Ga": {"Vzz_1e21_V_per_m2": -6.96, "asymmetry": 0.11, "isotope": "69Ga", "quadrupole_coupling_size_MHz": 28.8, "highest_NQR_line_MHz": 14.4}}}, "ground_state": {"method": "r²SCAN", "program": "dft", "energy_above_hull_meV_per_atom": 23, "magnetic_order": "antiferromagnetic"}, "notes_on_the_results": {"notes": ["By Löwdin's projections, Cu's d orbitals hold 9.64 electrons, and dxy + dx²−y² − (dxz + dyz)/2 − dz² is +0.01, with z along the axis of Vzz. These counts move charge from anions to cations, so they compare only between sites with like neighbours, and to about 0.03 electron. A positive imbalance makes Vzz more positive, but uneven p orbitals, which aren't counted, often outweigh it.", "At Ti1, Ti2 and Ga, a coarser mesh of k-points may change the gradient by up to a quarter, or by 0.04 × 10²¹ V/m² where it is small.", "Where the asymmetry is near 1, Vzz's sign and axis say little."]}, "run_times": {"this_property": ["r²SCAN single point with electric field gradients, 2 runs (12 atoms, spin-polarised): 28 s (540 k-points) and 47 s (1,024 k-points) on 16 vCPUs (AMD EPYC).", "r²SCAN single point (12 atoms, 540 k-points, spin-polarised): 38 s on 16 vCPUs (AMD EPYC).", "Together these used 30 vCPU-minutes."]}}